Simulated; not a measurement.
{"formula": "K3Zn2F7", "space_group": "I4/mmm", "property": "point defect", "of": {"defect": "Gd on Zn's site"}, "method": {"name": "HSE06 supercell at one k-point, with the atoms held where r²SCAN left them after a search in PBEsol, and corrected for its size, with the 4f electrons of Gd held in the core, as many as Gd³⁺ has", "program": "VASP 6.6.1, with our DFT code for the band gap and the permittivities, and pydefect 0.10.1 for the correction", "known_error": "This sort of defect wasn't checked systematically, but donors' levels deeper than 0.1 eV were 0.3 eV from measured ones on average, and anion vacancies' 0.5 eV; any level at which the 4f shell of Gd gains or loses an electron is missing, and so is any charge that needs one."}, "notes": ["Charges from +1 to −1 were calculated, in a supercell of 108 atoms whose images lie 12.1 Å apart. There, at one mean-value k-point, away from Γ, VASP relaxed ten defect structures with PBEsol, and then, with r²SCAN, the best at each charge that the defect held. A relaxation stops, often at its first step in the second functional, once it is predicted to gain under 4 meV more in the first or 8 meV in the second, and that gain is counted. One that runs out of steps may have up to 50 meV left. The size correction (after Kumagai and Oba) uses a static permittivity of 5.9 to 8.2 by axis.", "Only the nearest neighbours are listed, so longer bonds may be left out.", "The remaining notes are on the crystal's structure and ground state.", "The gap of a halide in r²SCAN is typically 25 to 35% too narrow, by our tests."], "caution": "Some of these results are doubtful; see the notes after them.", "structure": {"cell": {"a": 4.05, "c": 21.085}, "sites": [["K", "2a", 0, 0, 0], ["K", "4e", 0, 0, 0.1844], ["Zn", "4e", 0, 0, 0.4035], ["F", "2b", 0, 0, 0.5], ["F", "4e", 0, 0, 0.3083], ["F", "8g", 0, 0.5, 0.0949]], "relaxed_in": "r²SCAN", "starting_structure": "a measured one from the Crystallography Open Database"}, "values": {"host_band_gap_eV": 6.63, "stable_charges": [1, 0], "further_charges_may_be_stable": true, "transition_levels": [{"charges": "+1/0", "above_valence_band_eV": null, "below_conduction_band_eV": null}]}, "ground_state": {"method": "r²SCAN", "program": "our DFT code", "energy_above_hull_meV_per_atom": 0, "magnetic_order": "none"}, "notes_on_the_results": {"notes": ["VASP then ran HSE06 on two of the defect's structures and on the perfect cell, with the atoms held. Those are the states that were stable in r²SCAN or might become so, and the hybrid hasn't tested any other charge. The valence-band top is the perfect cell's highest level, moved by r²SCAN's step from its k-point to the true top, and the gap of 6.6 eV is HSE06's by our DFT code.", "As the Fermi level rises through the gap, the defect's charge goes from +1 to 0. (+1/0) isn't settled: at a charge of 0, the study in r²SCAN, with self-interaction taken out, traps its electron, and the hybrid binds it less than that study does, and by under 0.6 eV if at all, on a structure from that study. It isn't known whether the defect can turn negative.", "Counting from the valence-band top, the study from r²SCAN's energies, in the same gap, has (+1/0) at 5.12 eV. That study's energy at a charge of 0 isn't plain r²SCAN's, whose self-interaction tends to spread a carrier. The trapped electron's energy is taken from its orbital, as calculated in the same structure without that carrier. Not all of that study's levels are settled.", "At a charge of +1, it has 6 F at 2.14 to 2.16 Å, where Zn had 6 F at 2.01 to 2.04 Å.", "With self-interaction taken out, the study in r²SCAN traps an electron 1.50 eV from the conduction-band bottom, at a charge of 0. Methods can differ by half an eV or more on such a carrier, even on one structure.", "The 4f electrons of Gd are held in the core, so any band edge, level or trapping that they would bring is left out. At a charge of −1 the extra electrons spread widely from each of the search's usual starting structures that settled in PBEsol, whose conduction band lies too low. So four distorted starting structures were relaxed again at a k-point where that band lies 0.63 eV higher. None gave a settled structure with those electrons localised in the gap. A DX centre isn't ruled out.", "These further numbers aren't settled. A state at a charge of 0 isn't counted, since a carrier is bound less than in r²SCAN with its self-interaction taken out. If it is counted, then by HSE06's own states, at +1 and 0, (+1/0) lies 0.50 eV below the conduction-band bottom.", "No starting structure put a second electron into the first one's distortion, so a state with two may lie lower than any here, which would deepen its level or add one.", "HSE06 often makes so wide a gap too narrow, by a few tenths of an eV or, in the widest, by over 2 eV, so levels may lie further from one edge or both than is given, and one just inside the true gap may be missed."]}, "run_times": {"this_property": ["Our DFT code, r²SCAN single point (12 atoms, 64 k-points): 5 s on 4 vCPUs (Intel Xeon 6975P-C).", "Our DFT code, HSE06 single point with band energies (12 atoms, 49 k-points, bands at 2 k-points): 28 s on 16 vCPUs (AMD EPYC).", "Our DFT code, r²SCAN single point with band energies (12 atoms, 147 k-points, bands at 4 k-points): 5 s on 4 vCPUs (Intel Xeon 6975P-C).", "Our DFT code, r²SCAN DFPT Γ-point phonons, permittivity and Born charges with their ground state (12 atoms, 64 k-points, further k-points of its own for the field's response): 53 s on 4 vCPUs (Intel Xeon 6975P-C).", "pydefect, finite-size charge corrections, 15 runs: 2 to 4 s each on 4 vCPUs (AMD EPYC), summing to 47 s.", "Its runs, timed or not, include those on the perfect crystal, and the semilocal search for the defect's structures."]}}